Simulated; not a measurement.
{"formula": "CsCuUTe4", "space_group": "P2_1/m", "property": "magnetic ground state among collinear orders", "method": {"name": "r²SCAN+rVV10", "program": "dft", "known_error": "On compounds of Ce, Yb and the actinides in our tests, it told rightly whether a magnet has a net moment or is an antiferromagnet in 29 of 41, and gave moments to 30 of 43 that have no magnetic order. Its competing phases and elements may have used any of our builds. Put on one zero, their energies agreed within 0.13 meV per atom in nine of ten, but about one magnetic run in fifty ended in another state."}, "notes": ["The moments are spins alone, and a site's is that within a sphere whose radius is about 0.4 of its atom's shortest bond.", "A label such as Te1 counts that element's sites, in the structure's order.", "The values with spin–orbit coupling rest on a further run, with no atom moved and the spins started along c. All the others leave it out. A small change in an actinide's spin doesn't show that the coupling matters little.", "A partly filled 5f shell has several states in r²SCAN, and a calculation can end in one that is up to 0.1 eV per atom above the lowest, with another gap and another ranking of the magnetic orders. In our tests, r²SCAN's volumes for metals with moments on uranium ran from 4% too small to 7% too large.", "The moments on uranium are the spins alone, without the orbital moment, which opposes the spin and is usually as large or larger. The real moments on uranium, and their order, may be quite different, and in many such metals they vanish.", "DFT can miss strong correlation in the 5f bands of uranium, so the real states at the Fermi level may be quite different.", "r²SCAN+rVV10 can give a metal moments that are too large, or that the real one lacks, and can choose the wrong order."], "caution": "Some of these results are doubtful; see the notes after them.", "values": {"magnetic_order": "antiferromagnetic", "kind_of_order_is_decided_in_this_method": true, "net_moment_μB_per_formula_unit": 0.0, "site_moments_μB": {"U": [2.03, -2.03], "Te1": [0.07, -0.07], "Te2": [0.05, -0.05]}, "with_spin_orbit": {"sizes_of_spin_moments_μB": {"U": 1.87}}, "without_it_on_the_same_k_points": {"sizes_of_spin_moments_μB": {"U": 2.04}}, "list_of_orders_from_another_structure_or_filling": [{"order": "the ground state's order (spins opposed in half of the U–U pairs at 5.00 Å, half at 5.04 Å, all at 6.24 Å and half at 9.36 Å)", "energy_meV_per_magnetic_atom": -27}, {"order": "spins opposed in none of the U–U pairs at 5.00 Å, none at 5.04 Å, none at 6.24 Å and all at 9.36 Å", "energy_meV_per_magnetic_atom": -12.7}, {"order": "parallel spins", "energy_meV_per_magnetic_atom": 0}, {"order": "spins opposed in none of the U–U pairs at 5.00 Å, all at 5.04 Å, none at 6.24 Å and all at 9.36 Å", "energy_meV_per_magnetic_atom": 21}]}, "structure": {"cell": {"a": 7.524, "b": 6.235, "c": 10.415, "beta": 107.28}, "sites": [["Cs", "2e", 0.211, 0.25, 0.0455], ["Cu", "2e", 0.727, 0.25, 0.6617], ["U", "2e", 0.276, 0.25, 0.558], ["Te", "2e", 0.5457, 0.25, 0.8307], ["Te", "2e", 0.5708, 0.25, 0.4101], ["Te", "4f", 0.011, 0.5058, 0.695]], "relaxed_in": "r²SCAN+rVV10", "starting_structure": "a calculated one from the Alexandria database"}, "ground_state": {"method": "r²SCAN+rVV10", "program": "dft", "energy_above_hull_meV_per_atom": 48}, "notes_on_the_results": {"notes": ["By their coarse meshes of k-points, the list's energies can be several meV off.", "Spins are opposed in half of the U–U pairs at 5.00 Å and in half at 5.04 Å. The spins form alternating (110) layers, 4.7 Å apart. The pairs that Te bridges at over 140° are U–Te–U at 6.24 Å (141°), all opposed.", "This is the lowest state found from ten collinear starts. The list's distances and energies, per U, are from rougher runs with fewer k-points, on the structure to which parallel spins first relaxed. With the full k-points, this state lies 5.8 meV per U below parallel spins. The list leaves out further states, from +21 up.", "Parallel spins gain 37 meV per U by a distortion that changes the crystal's symmetry, to which an opposed order led, and the comparison allows for that. Much of that gain may come from another filling of the f orbitals, and not from the atoms' moves.", "In its magnetic order, a distortion strains the crystal by up to 0.9% and shifts atoms by up to 0.08 Å, which is averaged out in the structure that is given. Before that averaging, U has 8 Te at 2.96 to 3.34 Å.", "The list is from before parallel spins gained 37 meV per U, so its differences hold much of that gain, and aren't couplings of the spins."]}}